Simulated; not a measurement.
{"series": "The resistance of grain boundaries in Mo (bcc): the misorientation of the (111) twin, on other planes through [1-10]", "what_changes": "the plane's inclination to (111). A member keeps its usual name, which may be another description of the same boundary.", "about": "These values are gathered from the members' own records, and the series may have further members that aren't given here. A pair of members is compared in the methods that have both. The methods disagree on it if two put it in opposite orders, each by more than any stated margin, and it's otherwise too close to tell if one is within that margin. Signs are counted likewise. A percentage is null where the mean size is within the margin. Agreement between methods doesn't show that they're right.", "quantities": [{"quantity": "the specific resistance at 300 K, in fΩ m²", "methods_and_checks": ["Landauer transmission from plane-wave DFT, in r²SCAN, PBEsol and LAK (the meta-GGA of Lebeda, Aschebrock and Kümmel), across one flat, ordered boundary that r²SCAN relaxed from potentials' proposals. The resistance leaves out the perfect crystals' ballistic one. This method missed its lab check. As a share of what measured polycrystals show for each boundary crossed, which is itself uncertain by up to twofold, the median resistance of clean coincidence boundaries was about 90% in Al, 20% in Cu and 20% in Ni. Against less certain measurements it was about 50% in Au and 80% in Mo. Aluminium's coherent twin resisted 9 times as much as in its one measurement, in each of two programs. Earlier studies by this method missed too, as real boundaries in bulk metals resisted more than the calculated ones."], "members": [{"member": "Σ3 (111)[1-10] symmetric tilt boundary, at 0°", "r²SCAN": 0.785, "PBEsol": 0.77, "LAK": 0.804}, {"member": "Σ3 (774)/(558)[1-10] asymmetric tilt boundary, at 13.3°", "note": "In the transmission's longer slab r²SCAN leaves a force of 0.13 eV/Å on a relaxed atom.", "r²SCAN": 0.846, "PBEsol": 0.825, "LAK": 0.873}, {"member": "Σ3 (552)/(112)[1-10] asymmetric tilt boundary, at 19.5°", "note": "In the transmission's longer slab r²SCAN leaves a force of 0.11 eV/Å on a relaxed atom.", "r²SCAN": 0.875, "PBEsol": 0.842, "LAK": 0.918}, {"member": "Σ3 (441)/(225)[1-10] asymmetric tilt boundary, at 25.2°", "note": "In the transmission's longer slab r²SCAN leaves a force of 0.12 eV/Å on a relaxed atom.", "r²SCAN": 0.888, "PBEsol": 0.857, "LAK": 0.932}, {"member": "Σ3 (110)/(114)[1-10] asymmetric tilt boundary, at 35.3°", "r²SCAN": 0.886, "PBEsol": 0.866, "LAK": 0.912}, {"member": "Σ3 (55-1)/(117)[1-10] asymmetric tilt boundary, at 43.3°", "note": "In the transmission's longer slab r²SCAN leaves a force of 0.10 eV/Å on a relaxed atom.", "r²SCAN": 0.909, "PBEsol": 0.884, "LAK": 0.943}, {"member": "Σ3 (77-2)/(1 1 10)[1-10] asymmetric tilt boundary, at 46.7°", "note": "In LAK: the program didn't reach its target for the k-points. In the transmission's longer slab r²SCAN leaves a force of 0.10 eV/Å on a relaxed atom.", "r²SCAN": 0.92, "PBEsol": 0.892, "LAK": 0.955}, {"member": "Σ3 (11 11 -4)/(1 1 16)[1-10] asymmetric tilt boundary, at 49.7°", "note": "In the transmission's longer slab r²SCAN leaves a force of 0.15 eV/Å on a relaxed atom.", "r²SCAN": 0.911, "PBEsol": 0.883, "LAK": 0.955}, {"member": "Σ3 (22-1)/(001)[1-10] asymmetric tilt boundary, at 54.7°", "note": "In r²SCAN: the program didn't reach its target for the k-points. In the transmission's longer slab r²SCAN leaves a force of 0.12 eV/Å on a relaxed atom.", "r²SCAN": 0.965, "PBEsol": 0.933, "LAK": 1.01}, {"member": "Σ3 (33-2)/(-1 -1 14)[1-10] asymmetric tilt boundary, at 60.5°", "note": "In the transmission's longer slab r²SCAN leaves a force of 0.13 eV/Å on a relaxed atom.", "r²SCAN": 0.858, "PBEsol": 0.83, "LAK": 0.897}, {"member": "Σ3 (55-4)/(-1-18)[1-10] asymmetric tilt boundary, at 64.8°", "note": "In the transmission's longer slab r²SCAN leaves a force of 0.11 eV/Å on a relaxed atom.", "r²SCAN": 0.791, "PBEsol": 0.772, "LAK": 0.818}, {"member": "Σ3 (11-1)/(-1-15)[1-10] asymmetric tilt boundary, at 70.5°", "r²SCAN": 0.754, "PBEsol": 0.736, "LAK": 0.777}, {"member": "Σ3 (77-8)/(-1-14)[1-10] asymmetric tilt boundary, at 74.2°", "note": "In the transmission's longer slab r²SCAN leaves a force of 0.14 eV/Å on a relaxed atom.", "r²SCAN": 0.714, "PBEsol": 0.697, "LAK": 0.737}, {"member": "Σ3 (44-5)/(-2-27)[1-10] asymmetric tilt boundary, at 76.7°", "note": "In the transmission's longer slab r²SCAN leaves a force of 0.15 eV/Å on a relaxed atom.", "r²SCAN": 0.697, "PBEsol": 0.682, "LAK": 0.719}, {"member": "Σ3 (112)[1-10] symmetric tilt boundary, at 90°", "note": "In the transmission's longer slab r²SCAN leaves a force of 0.11 eV/Å on a relaxed atom.", "r²SCAN": 0.653, "PBEsol": 0.641, "LAK": 0.667}], "agreement": {"margin": 0.02, "all methods": {"on_each_member's_sign": {"agree": 15, "disagree": 0}, "on_each_pair's_order": {"agree": 90, "disagree": 0, "too_close_to_tell": 15}}, "PBEsol against r²SCAN": {"on_each_member's_sign": {"agree": 15, "disagree": 0}, "on_each_pair's_order": {"agree": 92, "disagree": 0, "too_close_to_tell": 13}, "mean_difference": -0.0228, "mean_absolute_difference_as_percent_of_the_mean_size": 2.7, "mean_absolute_difference_in_changes_between_members_as_percent_of_their_mean_size": 7.5}, "LAK against r²SCAN": {"on_each_member's_sign": {"agree": 15, "disagree": 0}, "on_each_pair's_order": {"agree": 93, "disagree": 0, "too_close_to_tell": 12}, "mean_difference": 0.031, "mean_absolute_difference_as_percent_of_the_mean_size": 3.7, "mean_absolute_difference_in_changes_between_members_as_percent_of_their_mean_size": 11.1}}}]}